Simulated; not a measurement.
{"formula": "TlAgMoO5", "space_group": "C2/c", "property": "spin–orbit splittings at the band edges", "method": {"name": "r²SCAN with spin–orbit coupling", "program": "dft", "known_error": "In our tests on 11 semiconductors with no atom heavier than tellurium, r²SCAN's split-off energies were typically 5% under the measured ones (in Carrier and Wei, arXiv:cond-mat/0403409), while its gaps are usually too narrow, and its spin splittings have had only one test against measurement (Sakano et al., arXiv:1205.3005)."}, "notes": ["The bands, and so the gap, were made self-consistent with spin–orbit coupling, with no atom moved.", "The crystal has an inversion, which with time reversal keeps every level twofold, so no band's spins are split.", "Coordinates of k are in the reciprocal axes of the conventional cell.", "The remaining notes are on the crystal's structure and ground state.", "r²SCAN puts Cu's and Ag's filled d levels too high, so such a compound's gap is typically 0.8 to 1.5 eV too narrow, and can close."], "values": {"r²SCAN_gap_without_the_coupling_eV": 1.37, "r²SCAN_gap_with_the_coupling_eV": 1.35, "valence_top_at": "near k = (0.58, 0.31, −0.25)", "conduction_bottom_at": "zone-boundary point k = (0, 1, 0)", "valence_spin_splitting_meV": 0, "valence_spin_splitting_coefficient_α_eV_Å": 0, "conduction_spin_splitting_meV": 0, "conduction_spin_splitting_coefficient_α_eV_Å": 0}, "structure": {"cell": {"a": 6.756, "b": 10.998, "c": 7.38, "beta": 112.06}, "sites": [["Tl", "4a", 0, 0, 0], ["Ag", "4e", 0, 0.2978, 0.25], ["Mo", "4e", 0, 0.708, 0.25], ["O", "4e", 0, 0.08, 0.25], ["O", "8f", 0.1475, 0.1968, 0.6477], ["O", "8f", 0.1717, 0.3845, 0.9368]], "relaxed_in": "r²SCAN", "starting_structure": "a calculated one from the Alexandria database"}, "ground_state": {"method": "r²SCAN", "program": "dft", "energy_above_hull_meV_per_atom": 43, "magnetic_order": "none"}, "notes_on_the_results": {"notes": ["Without the coupling, neither edge is a threefold level that lies clear of the other bands, so no split-off energy is given."]}, "run_times": {"this_property": ["r²SCAN+SOC single point with band energies (16 atoms, 45 k-points, with a search for the band edges over many further k-points): 12 s on 16 vCPUs (AMD EPYC)."]}}